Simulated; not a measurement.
{"formula": "Mg3RhPd", "space_group": "Cmcm", "property": "optical response and colour of a metal", "method": {"name": "r²SCAN", "program": "dft", "known_error": "In our tests on 21 metals, its reflectance near 633 nm missed the measured one by 4 percentage points in the median, but by 19 to 28 in copper, TiN and AuAl₂, and in an earlier test by 38 in VN."}, "notes": ["The spectrum is that of independent particles, without local fields or spin–orbit coupling. The free electrons' damping isn't calculated, but taken as 0.1 eV. The transitions between bands are smeared by 0.1 eV, and their lifetimes, which would smooth peaks and dips, are left out.", "A reflectance is a flat surface's at normal incidence, and the colour is that of its mirror reflection in daylight. They and ε are means over polarisations. The film is free-standing and has that mean ε, and the sunlight is AM1.5G. The sphere is far smaller than the wavelength, and a value for a range is a mean over photon energy. The dip is the lowest clear local minimum from 390 to 750 nm, and its place is only rough.", "The lowest plasmon is taken as the first energy at which ε₁ rises through zero with an ε₂ under 2, or under 5 if that zero is sharp. The strongest peak of energy loss can lie far higher."], "structure": {"cell": {"a": 4.442, "b": 16.639, "c": 4.441}, "sites": [["Mg", "4c", 0, 0.0655, 0.25], ["Mg", "4c", 0, 0.2496, 0.25], ["Mg", "4c", 0, 0.4322, 0.25], ["Rh", "4c", 0, 0.8464, 0.25], ["Pd", "4c", 0, 0.6558, 0.25]], "relaxed_in": "r²SCAN", "starting_structure": "a calculated one from the Alexandria database"}, "values": {"unscreened_plasma_energy_of_free_electrons_eV": 5.0, "least_unscreened_plasma_energy_over_polarisations_eV": 4.84, "polarisation_of_plasmon_and_onset": "none, as they are those of the mean ε", "lowest_plasmon_eV": 7.7, "interband_onset_eV": null, "reflectance_percent": {"450 nm": 51, "550 nm": 57, "633 nm": 61, "650 nm": 61}, "permittivity_at_633_nm": {"ε1": -7.9, "ε2": 15}, "dip_in_reflectance": {"wavelength_nm": 410, "reflectance_percent": 46}, "interband_ε2": {"0.5 eV": 72, "0.75 eV": 47, "1 eV": 37, "1.25 eV": 27, "1.5 eV": 17, "2 eV": 14, "3 eV": 8.9, "5 eV": 4.6}, "plasmonic_quality_−ε1/ε2_at_633_nm": 0.54, "colour_CIELAB": {"L*": 81, "a*": -1, "b*": 7, "C*": 7}, "sunlight_absorbed_by_an_opaque_piece_percent": 35, "daylight_through_a_10_nm_film_percent": 32, "width_of_hyperbolic_range_eV": 0.0, "absorption_of_a_small_sphere_in_water_um2_per_um3": {"400 to 700 nm": 24, "700 to 1350 nm": 5.3}, "mean_interband_ε2_from_800_to_2500_nm": 38}, "ground_state": {"method": "r²SCAN", "program": "dft", "energy_above_hull_meV_per_atom": 7, "magnetic_order": "none"}, "notes_on_the_results": {"notes": ["The free electrons' plasma energy is 5.00 eV (4.8 along a, 5.3 along b and 4.9 along c). With the transitions between bands, the lowest plasmon lies at 7.70 eV, where the mean ε₁ rises through zero and ε₂, with the free electrons' part, is 2.0. By axis, the lowest plasmons are: none under 8 eV (a zero at 7.64 eV is too damped) along a, 7.79 eV along b and none under 8 eV (a zero at 7.67 eV is too damped) along c.", "Up to 8 eV, the mean ε₂ of the transitions between bands has a local peak of 73 at 0.5 eV. It is already over 1 at 0.3 eV, the lowest energy that is looked at, so no onset is given. A clear window, in which it stays under 1 just above the plasmon, is looked for only where the plasmon lies under 5 eV.", "At 633 nm, by axis, ε is −5.7 + 14i along a, −12 + 15i along b and −5.7 + 15i along c. Depending on the polarisation, it reflects 58% along a, 69% along b and 58% along c, a contrast of 11 points.", "The absorption of a small sphere of it in water has no strong, clear peak between 0.5 and 5 eV, but rises to 109 μm² per μm³ by 5 eV. The sphere's plasmon needs ε₁ near −3.5 and a small ε₂.", "From 7.64 eV to 7.78 eV, ε₁ is negative for one polarisation and positive for another. But to count as hyperbolic it has to be larger in size than ε₂ in both, and no such range is 0.05 eV wide. Within that stretch it comes nearest at 7.73 eV, where ε is 0.10 + 2.1i along a, −0.08 + 1.7i along b and 0.06 + 2.1i along c."]}, "run_times": {"this_property": ["r²SCAN single point with independent-particle optics (10 atoms, 384 k-points, 192-point k-mesh for the optics, 136 bands, k·p interpolation between the k-points): 1.8 min on 4 vCPUs (AMD EPYC)."]}}